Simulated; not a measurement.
{"series": "The resistance of grain boundaries in CoSi (B20): twins by 180° on planes through [001]", "what_changes": "twice the plane's angle to (100). A member keeps its usual name, which may be another description of the same boundary.", "about": "These values are gathered from the members' own records, and the series may have further members that aren't given here. A pair of members is compared in the methods that have both. The methods disagree on it if two put it in opposite orders, each by more than any stated margin, and it's otherwise too close to tell if one is within that margin. Signs are counted likewise. A percentage is null where the mean size is within the margin. Agreement between methods doesn't show that they're right.", "quantities": [{"quantity": "the specific resistance at 300 K, in fΩ m²", "methods_and_checks": [{"for": ["Σ5 (310) twin boundary, at 36.9°"], "about": "Landauer transmission from plane-wave DFT, in r²SCAN, PBEsol and LAK (the meta-GGA of Lebeda, Aschebrock and Kümmel), across one flat, ordered boundary that r²SCAN relaxed from potentials' proposals. The resistance leaves out the perfect crystals' ballistic one. We found no usable measurement of the resistance of a boundary or fault in such a compound. On elemental metals' clean boundaries this method missed its lab check, as in earlier studies, since real polycrystals resisted up to several times as much."}, {"for": ["Σ5 (210) twin boundary, at 53.1°", "Σ13 (320) twin boundary, at 67.4°", "(110) twin boundary, at 90°"], "about": "Landauer transmission from plane-wave DFT, in r²SCAN, PBEsol and LDA, across one flat, ordered boundary that r²SCAN relaxed from potentials' proposals. The resistance leaves out the perfect crystals' ballistic one. We found no usable measurement of the resistance of a boundary or fault in such a compound. On elemental metals' clean boundaries this method missed its lab check, as in earlier studies, since real polycrystals resisted up to several times as much."}], "members": [{"member": "Σ5 (310) twin boundary, at 36.9°", "note": "In r²SCAN, PBEsol and LAK: a crystal has few channels. In r²SCAN and LAK: the program warned of cutoff below recommended.", "r²SCAN": 34.2, "PBEsol": 30.0, "LAK": 38.1}, {"member": "Σ5 (210) twin boundary, at 53.1°", "note": "In r²SCAN, PBEsol and LDA: a crystal has few channels. In r²SCAN: the program warned of cutoff below recommended. In PBEsol and LDA: the program warned of lost moment.", "r²SCAN": 50.5, "PBEsol": 32.7, "LDA": 31.4}, {"member": "Σ13 (320) twin boundary, at 67.4°", "note": "In r²SCAN, PBEsol and LDA: a crystal has few channels. In r²SCAN: the program warned of cutoff below recommended. In PBEsol and LDA: the program warned of lost moment.", "r²SCAN": 67.6, "PBEsol": 47.6, "LDA": 45.2}, {"member": "(110) twin boundary, at 90°", "note": "Few or none of the search's random starts led straight to this form, so a lower one may well exist. In r²SCAN, PBEsol and LDA: a crystal has few channels. In r²SCAN, PBEsol and LDA: the program warned of cutoff below recommended. In LDA: the program warned of lost moment.", "r²SCAN": 44.1, "PBEsol": 17.4, "LDA": 20.4}], "agreement": {"margin": 0.02, "all methods": {"on_each_member's_sign": {"agree": 4, "disagree": 0}, "on_each_pair's_order": {"agree": 5, "disagree": 1}}, "PBEsol against r²SCAN": {"on_each_member's_sign": {"agree": 4, "disagree": 0}, "on_each_pair's_order": {"agree": 5, "disagree": 1}, "mean_difference": -17.2, "mean_absolute_difference_as_percent_of_the_mean_size": 35.0, "mean_absolute_difference_in_changes_between_members_as_percent_of_their_mean_size": 65.4}, "LDA against r²SCAN": {"on_each_member's_sign": {"agree": 3, "disagree": 0}, "on_each_pair's_order": {"agree": 3, "disagree": 0}, "mean_difference": -21.7, "mean_absolute_difference_as_percent_of_the_mean_size": 40.2, "mean_absolute_difference_in_changes_between_members_as_percent_of_their_mean_size": 19.6}}}]}